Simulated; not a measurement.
{"formula": "TlSrYCl6", "space_group": "P-31c", "property": "refractive index and optical absorption", "method": {"name": "r²SCAN+rVV10 by independent particles, moved to HSE06's gap, without excitons, local fields, phonons or spin–orbit coupling", "program": "dft", "known_error": "In our tests on 54 crystals with direct gaps over 1.2 eV, it missed the refractive index measured below the gap by 3% on average, while Abbe numbers were about a quarter too high, and absorption near the edge was often only half the measured."}, "notes": ["If p, d or f levels of Tl form a band edge, spin–orbit coupling mixes them, which can brighten a weak or forbidden transition, though not one that parity forbids.", "The onsets share the error of HSE06's gap. In our tests on ten halides of Tl or Pb, HSE06 without spin–orbit coupling missed the measured gap by 0.3 eV on average, either way.", "In our tests on five halides of Tl or Pb, HSE06's gap with the coupling was 0.4 to 1.0 eV narrower than the measured one.", "The remaining notes are on the crystal's structure and ground state.", "The gap of a halide in r²SCAN+rVV10 is typically 25 to 35% too narrow, by our tests.", "With spin–orbit coupling a gap in r²SCAN+rVV10 is usually too narrow, so it needn't be nearer the real one than the gap without."], "caution": "Some of these results are doubtful; see the notes after them.", "structure": {"cell": {"a": 7.312, "c": 12.615}, "sites": [["Tl", "2b", 0, 0, 0], ["Sr", "2c", "1/3", "2/3", 0.25], ["Y", "2d", "2/3", "1/3", 0.25], ["Cl", "12i", 0.025, 0.3823, 0.6307]], "relaxed_in": "r²SCAN+rVV10", "starting_structure": "a calculated one from the Alexandria database"}, "values": {"refractive_index_at_long_wavelengths": 1.74, "electronic_permittivity": 3.01, "refractive_index_at_589_nm": 1.77, "refractive_index_at_589_nm_by_polarisation": {"across c": 1.78, "along c": 1.75}, "birefringence_at_long_wavelengths": 0.023, "birefringence_at_589_nm": 0.024, "abbe_number": 33, "onset_of_direct_absorption_at_1_per_μm_eV": 5.54, "onset_above_band_gap_eV": 0.22, "onset_of_direct_absorption_at_10_per_μm_eV": 5.73, "direct_absorption_at_589_nm_per_μm": 0, "efficiency_of_an_ideal_solar_cell_0.5_μm_thick_by_direct_absorption_percent": 0.0}, "ground_state": {"method": "r²SCAN+rVV10", "program": "dft", "energy_above_hull_meV_per_atom": 61, "magnetic_order": "none"}, "notes_on_the_results": {"notes": ["Every transition is moved up by 0.68 eV, which makes the least direct gap 5.43 eV, as in HSE06. The band gap in HSE06 is 5.31 eV, and without phonons nothing is absorbed between the two.", "The transition across r²SCAN+rVV10's least direct gap, at Γ, is weak: its Kane energy 2|p|²/m is 0.43 eV, as a mean over polarisations (0.00 across c and 1.3 along c). The first transition at that point whose mean Kane energy is 1 eV or more lies 1.27 eV higher.", "The polarisations' onsets lie close together: their spread, from where one reaches 1 per μm to where all do, is 0.07 eV.", "Up to 12 eV, the mean ε₂, smoothed by 0.1 eV, has peaks of 2.4 at 5.9 eV, 5.3 at 7.0 eV, 3.3 at 8.9 eV and 3.5 at 10.2 eV.", "Spin–orbit coupling, which is left out, narrows the least direct gap by 0.38 eV, and may move the onsets by as much."]}, "run_times": {"this_property": ["HSE06 single point with band energies (18 atoms, 12 k-points, bands at 3 k-points): 35 s on 16 vCPUs (Intel Xeon).", "r²SCAN+rVV10 single point with independent-particle optics (18 atoms, 48 k-points, 197 bands, k·p interpolation between the k-points): 2.6 min on 4 vCPUs (Intel Xeon).", "r²SCAN+rVV10 single point with independent-particle optics (18 atoms, 48 k-points, 1 k-point for the optics, 75 empty bands): 62 s on 4 vCPUs (Intel Xeon).", "Together these used 24 vCPU-minutes."]}}